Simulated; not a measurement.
{"formula": "CaYAg3", "space_group": "Cmcm", "property": "relaxed structure and formation energy", "method": {"name": "r²SCAN", "program": "dft", "known_error": "On alloys and other crystals with few anions or none in our tests, it missed measured formation enthalpies by 0.05 eV per atom and volumes by 1.5% on average. Its competing phases and elements may have used any of our builds. Put on one zero, their energies agreed within 0.13 meV per atom in nine of ten, but about one magnetic run in fifty ended in another state."}, "notes": ["A learned potential took the relaxation's first steps, and DFT finished it. No distortion of lower symmetry was looked for, except any that an order of spins or orbitals brings, so the crystal may be unstable against one.", "The hull is built from a list of measured and predicted phases of these elements, in the same method. Most of those were relaxed by a learned potential and then loosely by DFT, which in a few left the potential's cell as it was.", "In our tests the cohesive energies of 22 transition metals missed by 0.4 eV per atom on average, and a compound carries its elements' errors in proportion.", "The states at the Fermi level are averaged over about 0.1 eV.", "A label such as Ag1 counts that element's sites, in the structure's order.", "The formation energy is relative to fcc Ca, hcp Y (ferromagnetic in r²SCAN, unlike the real metal; the moments lower that metal by about 40 meV per Y atom) and fcc Ag.", "Our list of phases has no other structure of this formula, so none was compared."], "values": {"formation_energy_eV_per_atom": -0.24, "energy_above_hull_meV_per_atom": 72, "cohesive_energy_eV_per_atom": 3.2, "band_gap_eV": 0.0, "states_at_fermi_level_per_eV_per_atom": 0.65, "unenhanced_sommerfeld_coefficient_mJ_per_K2_per_mol_of_atoms": 1.53, "density_g_per_cm3": 6.29, "volume_Å3_per_atom": 23.91, "magnetic_order": "none", "dimensions_of_bonding": 3, "is_polar": false, "nearest_neighbours_Å": {"Ag–Ag": 2.67, "Ca–Ag": 3.06, "Y–Ag": 3.21}, "neighbours": {"Ca": "7 Ag (2 at 3.06, 4 at 3.13 and 1 at 3.40 Å) and 6 Ca (2 at 3.63 and 4 at 3.85 Å)", "Y": "12 Ag at 3.21 to 3.32 Å and 2 Y at 3.63 Å", "Ag1": "2 Ag at 2.79 Å (115° apart), 5 Ca (4 at 3.13 and 1 at 3.40 Å) and 2 Y at 3.32 Å", "Ag2": "3 Ag at 2.67 Å and 6 Y (2 at 3.21 and 4 at 3.29 Å)", "Ag3": "3 Ag (1 at 2.67 and 2 at 2.79 Å), 2 Ca at 3.06 Å and 4 Y at 3.24 Å"}, "lowest_mixture_of_other_formulas": [{"formula": "YAg2", "space_group": "I4/mmm", "share_of_atoms": 0.6, "formation_energy_eV_per_atom": -0.315, "structure_is_from": "the Materials Project"}, {"formula": "CaAg", "space_group": "Cmcm", "share_of_atoms": 0.4, "formation_energy_eV_per_atom": -0.306, "structure_is_from": "the Materials Project"}], "energy_above_that_mixture_meV_per_atom": 72}, "structure": {"cell": {"a": 3.634, "b": 27.9, "c": 4.716}, "sites": [["Ca", "4c", 0, 0.2064, 0.25], ["Y", "4c", 0, 0.9277, 0.25], ["Ag", "4c", 0, 0.3283, 0.25], ["Ag", "4c", 0, 0.5225, 0.25], ["Ag", "4c", 0, 0.6182, 0.25]], "relaxed_in": "r²SCAN", "before_relaxation": {"source": "a guess, made by putting other elements into a known structure and scaling its cell", "space_group": "Cmcm", "cell": {"a": 3.73, "b": 27.649, "c": 4.72}, "sites": [["Ca", "4c", 0, 0.2077, 0.25], ["Y", "4c", 0, 0.9258, 0.25], ["Ag", "4c", 0, 0.3236, 0.25], ["Ag", "4c", 0, 0.524, 0.25], ["Ag", "4c", 0, 0.6217, 0.25]]}}, "notes_on_the_results": {"notes": ["No lower state came from starting with parallel or opposed spins."]}, "run_times": {"relaxation_and_ground_state": ["The learned potential PET-MAD, first guess at the structure, which DFT may not use (10 atoms): 12 s on 4 vCPUs (AMD EPYC).", "r²SCAN single point, 7 runs (10 atoms): from 12 s (200 k-points, light settings) to 32 s (160 k-points, spin-polarised, light settings) on 4 vCPUs (AMD EPYC), summing to 2.5 min.", "r²SCAN single point, 5 runs: from 9 s (10 atoms, 495 k-points) to 42 s (20 atoms, 100 k-points, spin-polarised, light settings) on 16 vCPUs (AMD EPYC), summing to 2.1 min.", "r²SCAN relaxation (10 atoms, 336 k-points, 5 steps): 19 s on 16 vCPUs (AMD EPYC).", "r²SCAN single point with band energies (10 atoms, 336 k-points, bands at 179 k-points): 15 s on 16 vCPUs (AMD EPYC).", "Together these used 54 vCPU-minutes."]}}